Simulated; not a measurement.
{"formula": "Ag3GeF7", "space_group": "Cm", "property": "Raman spectrum", "method": {"name": "harmonic modes at Γ, from force constants, Born charges and Raman tensors by perturbation theory in r²SCAN, with Placzek's formula for a powder's areas at 532 nm and 300 K, off resonance", "program": "The DFT code, with our own scripts for the modes, their symmetries and their areas", "known_error": "In our tests on 40 insulators, half of 110 measured Raman lines were met within 1.4%, and nine in ten within 7%; the line of largest area was the one that is measured strongest in 8 of 10 crystals (whose spectra we took from memory), and no efficiency was set against a measured one."}, "notes": ["Strongest means of largest area. Widths aren't calculated, and a narrow line may stand taller.", "Only a few kinds of bond are examined in naming a mode's motion, so it may also stretch others.", "Stability away from Γ wasn't calculated.", "The remaining notes are on the crystal's structure and ground state.", "r²SCAN puts Cu's and Ag's filled d levels too high, so such a compound's gap is typically 1 to 2 eV too narrow, and can close."], "caution": "Some of these results are doubtful; see the notes after them.", "structure": {"cell": {"a": 7.933, "b": 7.545, "c": 5.74, "beta": 116.8}, "sites": [["Ag", "2a", 0, 0, 0], ["Ag", "4b", 0.0199, 0.2334, 0.4023], ["Ge", "2a", 0.5078, 0, 0.9138], ["F", "2a", -0.0115, 0, 0.6073], ["F", "2a", 0.3855, 0, 0.1173], ["F", "2a", 0.6434, 0, 0.7306], ["F", "4b", 0.1632, 0.3291, 0.1262], ["F", "4b", 0.359, 0.1709, 0.7092]], "relaxed_in": "r²SCAN", "starting_structure": "a calculated one from the Alexandria database"}, "values": {"lines_allowed_by_symmetry": 30, "strongest_line_cm-1": 90, "strongest_line_percent_of_area": 19, "strongest_line_efficiency_1e-9_per_cm_per_sr": 63, "total_efficiency_1e-9_per_cm_per_sr": 330, "lines": [{"frequency_cm-1": 38, "symmetry": "A″", "area_percent_of_strongest": null, "kinetic_energy_and_motion": "F 54%, Ag 43%"}, {"frequency_cm-1": 46, "symmetry": "A′", "area_percent_of_strongest": null, "kinetic_energy_and_motion": "Ag 87%"}, {"frequency_cm-1": 50, "symmetry": "A″", "area_percent_of_strongest": 8, "kinetic_energy_and_motion": "Ag 68%, F 30%"}, {"frequency_cm-1": 72, "symmetry": "A′", "area_percent_of_strongest": 11, "kinetic_energy_and_motion": "F 65%, Ag 30%"}, {"frequency_cm-1": 86, "symmetry": "A″", "area_percent_of_strongest": 2, "kinetic_energy_and_motion": "Ag 73%, F 26%"}, {"frequency_cm-1": 90, "symmetry": "A′", "area_percent_of_strongest": 100, "kinetic_energy_and_motion": "Ag 90%"}, {"frequency_cm-1": 90, "symmetry": "A″", "area_percent_of_strongest": 34, "kinetic_energy_and_motion": "Ag 78%, F 21%"}, {"frequency_cm-1": 96, "symmetry": "A′", "area_percent_of_strongest": 19, "kinetic_energy_and_motion": "F 52%, Ag 37%"}, {"frequency_cm-1": 99, "symmetry": "A′", "area_percent_of_strongest": 44, "kinetic_energy_and_motion": "F 82%; turns GeF₆ groups"}, {"frequency_cm-1": 108, "symmetry": "A″", "area_percent_of_strongest": 7, "kinetic_energy_and_motion": "Ag 44%, F 41%"}, {"frequency_cm-1": 117, "symmetry": "A″", "area_percent_of_strongest": 5, "kinetic_energy_and_motion": "F 83%, Ag 16%; turns GeF₆ groups"}, {"frequency_cm-1": 120, "symmetry": "A′", "area_percent_of_strongest": 5, "kinetic_energy_and_motion": "F 50%, Ge 26%, Ag 25%"}, {"frequency_cm-1": 162, "symmetry": "A′", "area_percent_of_strongest": 14, "kinetic_energy_and_motion": "Ag 83%, F 16%"}, {"frequency_cm-1": 209, "symmetry": "A′", "area_percent_of_strongest": 15, "kinetic_energy_and_motion": "F 97%; bends GeF₆ groups"}, {"frequency_cm-1": 216, "symmetry": "A″", "area_percent_of_strongest": 1, "kinetic_energy_and_motion": "F 95%; bends GeF₆ groups"}, {"frequency_cm-1": 230, "symmetry": "A″", "area_percent_of_strongest": 14, "kinetic_energy_and_motion": "F 97%; bends GeF₆ groups"}, {"frequency_cm-1": 306, "symmetry": "A′", "area_percent_of_strongest": 22, "kinetic_energy_and_motion": "F 97%; bends GeF₆ groups"}, {"frequency_cm-1": 310, "symmetry": "A″", "area_percent_of_strongest": "<1", "kinetic_energy_and_motion": "F 88%; bends GeF₆ groups"}, {"frequency_cm-1": 321, "symmetry": "A′", "area_percent_of_strongest": 5, "kinetic_energy_and_motion": "F 62%, Ge 37%; bends GeF₆ groups"}, {"frequency_cm-1": 322, "symmetry": "A′", "area_percent_of_strongest": 8, "kinetic_energy_and_motion": "F 90%; bends GeF₆ groups"}, {"frequency_cm-1": 333, "symmetry": "A″", "area_percent_of_strongest": 5, "kinetic_energy_and_motion": "F 80%, Ge 20%; bends GeF₆ groups"}, {"frequency_cm-1": 334, "symmetry": "A′", "area_percent_of_strongest": 7, "kinetic_energy_and_motion": "F 81%, Ge 19%; bends GeF₆ groups"}, {"frequency_cm-1": 353, "symmetry": "A″", "area_percent_of_strongest": 15, "kinetic_energy_and_motion": "F 85%; stretches Ag–F"}, {"frequency_cm-1": 370, "symmetry": "A′", "area_percent_of_strongest": 30, "kinetic_energy_and_motion": "F 91%; stretches Ag–F"}, {"frequency_cm-1": 445, "symmetry": "A′", "area_percent_of_strongest": 17, "kinetic_energy_and_motion": "F 99%; stretches Ge–F antisymmetrically"}, {"frequency_cm-1": 467, "symmetry": "A″", "area_percent_of_strongest": 3, "kinetic_energy_and_motion": "F 99%; stretches Ge–F antisymmetrically"}, {"frequency_cm-1": 553, "symmetry": "A′", "area_percent_of_strongest": 3, "kinetic_energy_and_motion": "F 74%, Ge 26%; stretches Ge–F antisymmetrically"}, {"frequency_cm-1": 569, "symmetry": "A′", "area_percent_of_strongest": 27, "kinetic_energy_and_motion": "F 81%, Ge 19%; stretches Ge–F"}, {"frequency_cm-1": 592, "symmetry": "A″", "area_percent_of_strongest": 24, "kinetic_energy_and_motion": "F 75%, Ge 25%; stretches Ge–F antisymmetrically"}, {"frequency_cm-1": 615, "symmetry": "A′", "area_percent_of_strongest": 78, "kinetic_energy_and_motion": "F 93%; stretches Ge–F"}], "optical_modes_by_where_symmetry_allows_them": {"Raman and infrared": "17A′ + 13A″"}, "mean_electronic_permittivity": 2.9}, "ground_state": {"method": "r²SCAN", "program": "dft", "energy_above_hull_meV_per_atom": 26, "magnetic_order": "none"}, "notes_on_the_results": {"notes": ["Its lines under 50 cm⁻¹ aren't counted among the strongest, in the shares or in the efficiencies. They lie close to the laser's own line, and their areas go nearly as the inverse square of an unsure frequency. As calculated, and in percent of the strongest line above 50 cm⁻¹, those areas are 13 at 38 and 38 at 46 cm⁻¹.", "The line at 615 cm⁻¹ is 78% as strong as the strongest, so the calculation's error could make them change places.", "A spectrum might not resolve the strongest and the line at 89.8 cm⁻¹. As one line, they would have an efficiency of 84.5 × 10⁻⁹ per cm and steradian, but only vibrations that symmetry makes equal count as one line here.", "In the vibration at 90 cm⁻¹, with the largest move of an atom taken as 0.1 Å, the first-order changes of length include −0.04 to +0.08 Å for Ag–F (2.19 to 2.63 Å long, and changing most at 2.63) and −0.12 Å for Ag–Ag (2.85 Å long).", "For the three strongest lines above 50 cm⁻¹, the sites with at least 15% of the kinetic energy are: Ag2 (77%) in the A′ line at 90 cm⁻¹; F5 (70%) in the A′ line at 615 cm⁻¹; F4 (32%), F3 (20%) and F2 (17%) in the A′ line at 99 cm⁻¹. An element's sites are numbered in the structure's order.", "With a least direct gap of only 1.56 eV in r²SCAN, the Raman strengths are rough, and in our test a gap of 1.2 eV gave ZnO the wrong strongest line. They grow fast as a gap narrows, so any error in the gap shows in them, and a laser of 2.33 eV that is near the real gap, or above it, gives other strengths, by resonance.", "Polar modes are given at their transverse frequencies, with only the Raman area that is scattered within about 15 cm⁻¹ of those. Their longitudinal and oblique waves scatter at other frequencies, up to 634 cm⁻¹, and are left out of the lines, the total and the shares.", "The remaining notes are on the crystal's structure and ground state.", "The crystal's relaxation moved far from the starting structure."]}, "run_times": {"this_property": ["r²SCAN DFPT Γ-point phonons, permittivity and Born charges with their ground state (11 atoms, 100 k-points, further k-points of its own for the field's response): 59 s on 16 vCPUs (AMD EPYC).", "r²SCAN DFPT Raman tensors and χ⁽²⁾ with their ground state (11 atoms, 100 k-points, 5×5×5 k-mesh for the density and further k-points of its own for the field's response): 2.7 min on 16 vCPUs (AMD EPYC).", "Together these used 59 vCPU-minutes."]}}